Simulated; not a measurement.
{"series": "MoOBr* → MoBr* + O* on tetragonal MoSi₂(112)", "what_changes": "the layer that covers the face", "about": "These values are gathered from the members' own records, and the series may have further members that aren't given here. A pair of members is compared in the methods that have both. The methods disagree on it if two put it in opposite orders, each by more than any stated margin, and it's otherwise too close to tell if one is within that margin. Signs are counted likewise. A percentage is null where the mean size is within the margin. Agreement between methods doesn't show that they're right.", "quantities": [{"quantity": "the top above the reactants, in eV", "methods_and_checks": ["Plane-wave PAW DFT. rev-vdW-DF2 made the structures and vibrations, from starts that learned potentials proposed, and r²SCAN+rVV10, optB88-vdW and RPBE are single points on those structures. optB88-vdW is close kin to rev-vdW-DF2, so their agreement shows little. RPBE has no dispersion, so it binds large fragments too weakly, to the slab and to each other. A star marks what is adsorbed. Energies are electronic, with no zero-point energy unless they say so. PET-MAD ran with D3 dispersion. A covered cell keeps its whole layer, and no barrier to getting through that is counted. Against 15 barriers of small molecules on Ru, Rh, Ir and NiAl, derived from measurements (three are those of functionals that match molecular beams, one of them RPBE), the mean absolute error was 0.41 eV (46% of the mean size) in rev-vdW-DF2, 0.50 (55%) in r²SCAN+rVV10, 0.35 (39%) in optB88-vdW and 0.16 (18%) in RPBE. On average rev-vdW-DF2 put the 7 from the gas 0.56 eV (77%) too low, the 5 splittings on the surface 0.29 eV (31%) too low and the 3 recombinations 0.28 eV (22%) too high. In rev-vdW-DF2, 29 differences between them of over 0.2 eV (0.87 on average) were 58% off, and 86% had the right sign. So rev-vdW-DF2 missed our pass mark (0.2 eV and 25%, with differences under 50% off and 85% right in sign). RPBE met it. Trends between faces are barely tested. No measured case had a halogen, a precursor or a large ligand, or was on Mo or a silicide. That check is of clean faces. Among spectators only two values were checked, water's binding among O on Ru and CO's barrier to burning among O on Rh (with 0.44 of a layer, against the measured 0.5), and the mean absolute error was 0.18 eV (20% of the mean size) in rev-vdW-DF2, 0.33 (37%) in r²SCAN+rVV10, 0.18 (21%) in optB88-vdW and 0.27 (30%) in RPBE. These are too few for a pass."], "members": [{"member": "none", "rev-vdW-DF2": 1.01, "r²SCAN+rVV10": 1.17, "optB88-vdW": 0.99, "RPBE": 1.12}, {"member": "O*, 15 in the cell, or 12.1 a nm²", "note": "Its own record lists doubts. ", "r²SCAN+rVV10": 2.3, "optB88-vdW": 2.5, "RPBE": 2.41}]}]}